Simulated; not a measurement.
{"formula": "Ca2TaWO6", "space_group": "P2_1/m", "property": "refractive index and optical absorption", "method": {"name": "r²SCAN+U by independent particles, moved to HSE06's gap, without excitons, local fields, phonons or spin–orbit coupling", "program": "dft", "known_error": "We have no test on magnets, and in our tests on 54 other crystals with direct gaps over 1.2 eV, it missed the refractive index measured below the gap by 3% on average."}, "notes": ["In a magnet one shift for all transitions is crude, and those within an ion's own shell, which colour many such crystals, are missing. If p, d or f levels of W form a band edge, spin–orbit coupling mixes them, which can brighten a weak or forbidden transition, though not one that parity forbids, and can shrink the spread between polarisations.", "Spin–orbit coupling, which is left out, may change the gap and this spectrum.", "The onsets share the error of HSE06's gap. In our one test on a magnet of a 4d or 5d metal HSE06's gap was about 2 eV wider than the measured one, and in 44 magnetic insulators of 3d metals it missed by 0.7 eV on average.", "The remaining notes are on the crystal's structure and ground state.", "The gap in r²SCAN+U may be too narrow, but a U on Mo or W can also open a gap in a crystal that is really a metal.", "The magnetic orders were compared without spin–orbit coupling, which is strong on W, and can change which is lowest.", "r²SCAN+U can choose the wrong magnetic order, or give one to a crystal that really has none."], "caution": "Some of these results are doubtful; see the notes after them.", "structure": {"cell": {"a": 5.49, "b": 7.862, "c": 5.686, "beta": 90.19}, "sites": [["Ca", "2e", 0.0101, 0.25, 0.5449], ["Ca", "2e", 0.4902, 0.25, 0.0602], ["Ta", "2a", 0, 0, 0], ["W", "2d", 0.5, 0, 0.5], ["O", "2e", 0.6103, 0.25, 0.4521], ["O", "2e", 0.9079, 0.25, 0.9661], ["O", "4f", 0.1888, 0.0502, 0.2867], ["O", "4f", 0.2916, 0.0475, 0.8093]], "relaxed_in": "r²SCAN+U (U = 3 eV on W)", "starting_structure": "a calculated one from the Materials Project"}, "values": {"refractive_index_at_long_wavelengths": 2.37, "electronic_permittivity": 5.63, "refractive_index_at_589_nm": 2.7, "refractive_index_at_589_nm_by_polarisation": {"at 43° from c": 2.53, "at 43° from a": 2.92, "along b": 2.74}, "birefringence_at_long_wavelengths": 0.226, "birefringence_at_589_nm": 0.391, "abbe_number": null, "onset_of_direct_absorption_at_1_per_μm_eV": 1.81, "onset_above_band_gap_eV": 0.16, "onset_of_direct_absorption_at_10_per_μm_eV": 1.94, "direct_absorption_at_589_nm_per_μm": 20, "efficiency_of_an_ideal_solar_cell_0.5_μm_thick_by_direct_absorption_percent": 23.9}, "ground_state": {"method": "r²SCAN+U", "program": "dft", "energy_above_hull_meV_per_atom": 86, "magnetic_order": "antiferromagnetic"}, "notes_on_the_results": {"notes": ["Every transition is moved down by 0.07 eV, which makes the least direct gap 1.79 eV, as in HSE06. The band gap in HSE06 is 1.65 eV, and without phonons nothing is absorbed between the two.", "The transition across r²SCAN+U's least direct gap is weak: its Kane energy 2|p|²/m is 0.51 eV, as a mean over polarisations. No transition at that point up to 3.0 eV higher has a mean Kane energy of 1 eV.", "Some polarisation reaches 1 per μm at 1.79 eV, and at 1.96 eV all of them do, a spread of 0.17 eV. The first polarisation lies at 19° from c and the last along b, 90° apart.", "Up to 9 eV, the mean ε₂, smoothed by 0.1 eV, has peaks of 4.9 at 2.1 eV, 2.5 at 3.0 eV, 0.85 at 4.3 eV and 6.1 at 5.9 eV.", "Light of 589 nm lies above the direct gap, so the index there is the real part of a complex one, which we haven't tested and which can change fast with the wavelength. The mean index doesn't rise from 656 nm to 486, where it is 3.15 and 2.10, so it has no Abbe number.", "Sunlight (AM1.5G) offers 24.0 mA/cm² above the band gap of 1.65 eV, of which a film 500 nm thick on a mirror, with no reflection at its front, absorbs 19.3 by direct transitions. With only the radiative loss of a perfect absorber with that gap, a film's efficiency would be 23.9%.", "HSE06 can hold up moments and open a false gap in a compound of a 4d or 5d metal that is really a metal, as many ruthenates and molybdates are.", "The remaining notes are on the crystal's structure and ground state.", "Another structure of this formula, one from the Materials Project in space group P2_1/c, lies 21 meV per atom below the crystal.", "The lowest calculated mixture of competing phases rests on the fitted energy of W, with which that metal's compounds are usually off by 0.1 eV for each of its atoms, and seldom by over 0.3. Alloys and other metal-rich compounds of W are left out in r²SCAN+U, and one of them might lower the mixture."]}, "run_times": {"this_property": ["HSE06 single point with band energies (40 atoms, 16 k-points, bands at 5 k-points, spin-polarised): 1.9 min on 32 vCPUs (Intel Xeon).", "PBEsol+U single point (40 atoms, 6 k-points, spin-polarised): 14 s on 4 vCPUs (AMD EPYC).", "HSE06 single point (40 atoms, 16 k-points, spin-polarised): 2.4 min on 16 vCPUs (Intel Xeon).", "r²SCAN+U single point with independent-particle optics (40 atoms, 90 k-points, 45-point k-mesh for the optics, 356 bands, k·p interpolation between the k-points, spin-polarised): 3.6 min on 16 vCPUs (AMD EPYC).", "r²SCAN+U single point with independent-particle optics (40 atoms, 90 k-points, 1 k-point for the optics, 135 empty bands, spin-polarised): 87 s on 16 vCPUs (AMD EPYC).", "Together these used 3.0 vCPU-hours."]}}